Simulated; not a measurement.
{"material": "amorphous SiO₂/largely crystalline HfO₂ with an oxide layer of 75% Nb and 25% Sc", "family": "dipole layers between amorphous silica and largely crystalline hafnia", "design": {"dopant": "Sc", "codopant": "Nb", "share": 75}, "added_cations_1e14_per_cm2": {"Nb": 5.44, "Sc": 1.81}, "method": "Learned potentials made this structure. NEP89 quenched the two films, and PET-MAD relaxed them, and then, with every mass set to 25 u, melted the middle of the stack at 5000 K, held it at 3200 K for 4.5 ps, cooled it to 1400 K in 9 ps and then to 100 K, and relaxed it. r²SCAN at 500 eV (PAW, Γ point, dipole correction) then relaxed it for up to 12 steps, towards 0.12 eV/Å. Atoms tagged 0 stayed where the potentials put them, and those tagged 2 moved as one body. The undoped stacks' and crystalline oxides' values were calculated beforehand in the DFT code, with the same PAW files. A threshold shift is the vacuum step of a blank, which is the same stack with a layer of HfO₂, less this stack's.", "check_against_measurements": "This method missed its check: for six elements, differences between mean shifts were 0.32 V off, where 0.25 was allowed and predicting no change gives 0.44. That supports a large change's direction, and not its size. The other quantities are unchecked. No measured shift was compared for Nb. Measured with Sc alone, in other stacks: −0.05 V for a whole film of its oxide, with fixed charge taken out (Adachi et al., ECS Transactions 11(4), 157, 2007).", "limits": "There is no silicon channel, gate metal or fixed charge, and the layer was put at the interface by hand. The potentials have no explicit long-range electrostatics. PET-MAD's energies favour large dipoles more than r²SCAN's do, so it probably exaggerates differences between layers. The slab's free faces can set its gap. The melt's height is fixed by an assumed volume for each oxide, which the added thickness mostly repeats.", "note": "This is one small glass. Its step scatters from glass to glass by 0.6 to 1.2 V, depending on the layer, so only the mean of many is a prediction. A state's shares are as the DFT code divides it among the atoms, and another division would give other shares.", "zero_of_the_shifts": "The blank only adds HfO₂ to HfO₂, which should shift nothing, yet its vacuum step lies 0.26 ± 0.05 V from that of the stack with no layer, for an unknown cause. So the zero of these shifts is unsure by about that much, and those from the blank were mostly more negative than the measured ones. This layer's mean shift is negative from the blank and positive from the stack with no layer, so the calculation doesn't show which way it moves a threshold.", "threshold_shift_of_all_cells_V": {"mean": -0.205, "standard_error": 0.066, "cells": 126, "mean_from_the_stack_with_no_layer": 0.056}, "r2SCAN": {"vacuum_step_hafnia_less_silica_eV": -2.003, "slab_gap_eV": 3.44, "highest_filled_state_shares": {"Si": 0.01, "O": 0.95, "Hf": 0.02, "Nb": 0.01, "Sc": 0.02}, "lowest_empty_state_shares": {"Si": 0.0, "O": 0.32, "Hf": 0.06, "Nb": 0.61, "Sc": 0.01}, "threshold_shift_V": -0.139, "largest_force_left_eV_per_angstrom": 0.103, "dopants": {"Nb": {"effective_coordination_number": 4.44, "oxygen_bond_angstrom": 1.906, "share_of_its_oxygens_on_Si": 0.2, "share_of_its_oxygens_on_Hf": 0.64}, "Sc": {"effective_coordination_number": 5.25, "oxygen_bond_angstrom": 2.103, "share_of_its_oxygens_on_Si": 0.27, "share_of_its_oxygens_on_Hf": 0.73}}, "Si_O_Si_bridges": 43, "oxygens_on_one_Si": 10, "O_O_bonds": 0}, "structure_from_the_learned_potentials": {"cell_angstrom": [10.5, 10.5, 30.0], "elements": "Si Si O O O Si O Si Si O O Si O O Si O O O O O O Si O O Si Si Si Si O O O Si O O O O Si O Si O O O O O Si O O O Si O O Si O Si O O Si O O O Si O Si O O O O O Si O Si O Hf O Hf O O O O O O O O O Hf Hf Hf Hf O O O O O O O Hf Hf Hf O O O O O Hf Hf O O O O Hf O Hf O O O Hf O Hf Hf O Hf O O Hf O O O O Hf Hf Hf O Hf O O O O O Hf O Hf O O O O Nb Nb O O O Nb O O O O Nb O O O O Nb Sc O O O O O Sc Nb O", "tags": "11010011101110000100101101000010011000100000001101111100010111110011101111111111112121212122211211222122222122221212212212121221212111212111122211111111111111111111111111", "positions_angstrom": [[9.152, 1.26, 14.943], [5.736, 7.529, 9.727], [6.332, 1.3, 5.393], [8.708, 10.228, 15.298], [5.314, 8.679, 8.601], [4.929, 1.329, 6.247], [4.461, 1.845, 12.163], [8.368, 4.089, 10.729], [2.329, 9.097, 13.199], [9.841, 3.925, 7.12], [5.134, 5.442, 13.35], [9.099, 1.202, 11.791], [1.182, 3.527, 11.615], [1.359, 10.039, 5.64], [8.41, 9.022, 7.587], [3.289, 8.158, 5.82], [5.456, 6.79, 6.616], [9.75, 4.945, 10.729], [3.045, 9.826, 7.833], [9.927, 9.384, 7.158], [4.468, 6.602, 10.207], [8.284, 3.799, 7.582], [2.502, 1.602, 10.411], [9.339, 1.354, 13.358], [10.483, 0.13, 6.285], [10.382, 7.58, 12.374], [7.74, 1.018, 6.168], [6.879, 6.454, 7.311], [4.402, 2.863, 6.327], [0.426, 1.409, 7.155], [0.037, 1.122, 11.037], [3.821, 6.833, 6.599], [3.861, 0.31, 5.557], [6.394, 3.071, 13.272], [8.423, 2.566, 11.274], [8.003, 7.577, 6.982], [0.567, 2.962, 7.546], [3.082, 6.84, 8.078], [1.06, 2.28, 10.557], [7.867, 2.301, 7.154], [8.279, 9.181, 9.179], [9.19, 0.723, 5.414], [6.716, 6.516, 8.93], [3.444, 5.372, 5.973], [4.472, 10.071, 8.606], [1.948, 3.514, 6.972], [5.829, 0.579, 14.08], [4.405, 10.47, 10.17], [2.856, 9.693, 6.202], [2.52, 7.221, 15.94], [7.189, 4.858, 11.54], [3.375, 5.8, 9.275], [6.606, 8.236, 10.917], [6.502, 4.656, 13.019], [8.104, 3.951, 9.174], [0.556, 2.949, 9.164], [3.469, 4.04, 6.922], [0.941, 8.776, 12.432], [7.447, 10.14, 6.949], [2.75, 10.448, 20.765], [5.253, 1.984, 13.586], [2.966, 10.304, 12.372], [0.818, 5.036, 11.128], [0.758, 6.222, 12.23], [3.98, 4.497, 8.427], [5.157, 0.792, 7.78], [1.999, 5.465, 10.068], [8.233, 10.338, 11.523], [3.596, 0.807, 11.297], [7.414, 4.981, 6.886], [8.098, 8.909, 10.748], [9.26, 7.885, 11.247], [7.565, 7.287, 20.195], [6.501, 7.611, 14.099], [7.591, 3.751, 20.197], [8.119, 2.312, 15.575], [7.873, 9.404, 19.416], [3.649, 4.425, 18.547], [3.998, 6.655, 19.594], [2.677, 2.903, 20.869], [4.849, 8.773, 15.686], [9.355, 3.01, 21.0], [2.368, 9.537, 24.598], [6.68, 5.496, 20.196], [2.366, 2.853, 23.073], [9.622, 5.386, 17.946], [5.865, 8.102, 23.078], [4.943, 9.762, 17.441], [4.116, 6.698, 22.592], [8.131, 3.945, 18.29], [9.367, 9.533, 24.603], [7.615, 9.22, 22.786], [2.365, 1.477, 24.545], [9.354, 7.731, 21.042], [5.581, 2.759, 17.263], [4.118, 0.187, 24.17], [4.123, 8.64, 20.21], [8.666, 9.364, 17.397], [2.366, 6.727, 24.548], [0.616, 9.22, 22.782], [0.619, 6.699, 22.591], [5.858, 8.028, 21.063], [0.616, 3.97, 22.78], [5.866, 2.854, 23.073], [7.617, 0.186, 24.171], [2.364, 4.285, 24.599], [7.614, 6.7, 22.592], [3.081, 8.524, 18.025], [4.115, 1.449, 22.589], [7.616, 5.437, 24.171], [0.618, 1.448, 22.587], [9.366, 2.852, 23.072], [8.633, 7.084, 18.467], [5.867, 4.281, 24.602], [5.678, 0.103, 20.914], [4.116, 5.437, 24.174], [7.617, 1.448, 22.588], [3.058, 6.361, 17.773], [0.617, 5.436, 24.17], [9.366, 6.724, 24.546], [0.667, 3.609, 20.22], [4.116, 3.971, 22.785], [0.129, 1.716, 15.568], [9.366, 8.102, 23.077], [1.764, 0.182, 17.278], [4.119, 9.223, 22.781], [9.366, 1.472, 24.541], [4.219, 5.413, 16.174], [2.367, 8.103, 23.076], [4.162, 1.434, 20.433], [0.617, 0.187, 24.169], [1.933, 5.235, 20.665], [3.92, 4.84, 20.468], [1.105, 6.358, 18.324], [5.866, 9.531, 24.607], [7.439, 1.717, 19.548], [9.367, 4.283, 24.6], [9.887, 5.275, 20.063], [4.555, 6.974, 14.545], [5.556, 8.515, 18.705], [0.654, 6.97, 20.357], [5.867, 1.471, 24.54], [7.617, 3.971, 22.783], [5.863, 6.722, 24.548], [1.927, 9.582, 14.716], [0.759, 10.483, 20.614], [1.724, 8.894, 16.462], [2.443, 2.697, 16.86], [0.802, 1.51, 19.547], [0.505, 9.065, 19.547], [8.261, 6.765, 14.854], [9.561, 7.537, 13.78], [4.312, 2.689, 14.765], [4.228, 0.678, 18.645], [5.554, 3.122, 20.823], [4.105, 3.456, 16.488], [7.639, 5.186, 14.071], [7.715, 8.05, 16.193], [9.418, 0.108, 21.204], [9.328, 5.775, 16.037], [7.586, 0.264, 20.659], [6.684, 9.53, 14.911], [3.343, 7.848, 13.292], [6.791, 10.472, 17.016], [9.434, 0.816, 17.703], [10.466, 8.601, 16.759], [2.329, 7.942, 21.02], [7.512, 2.046, 17.361], [0.726, 1.728, 17.337], [0.35, 3.585, 18.208]]}, "structure_after_r2SCAN": {"cell_angstrom": [10.5, 10.5, 30.0], "elements": "Si Si O O O Si O Si Si O O Si O O Si O O O O O O Si O O Si Si Si Si O O O Si O O O O Si O Si O O O O O Si O O O Si O O Si O Si O O Si O O O Si O Si O O O O O Si O Si O Hf O Hf O O O O O O O O O Hf Hf Hf Hf O O O O O O O Hf Hf Hf O O O O O Hf Hf O O O O Hf O Hf O O O Hf O Hf Hf O Hf O O Hf O O O O Hf Hf Hf O Hf O O O O O Hf O Hf O O O O Nb Nb O O O Nb O O O O Nb O O O O Nb Sc O O O O O Sc Nb O", "tags": "11010011101110000100101101000010011000100000001101111100010111110011101111111111112121212122211211222122222122221212212212121221212111212111122211111111111111111111111111", "positions_angstrom": [[9.354, 1.206, 14.946], [5.75, 7.54, 9.73], [6.332, 1.3, 5.393], [8.903, 10.177, 15.325], [5.314, 8.679, 8.601], [4.929, 1.329, 6.247], [4.598, 1.811, 12.166], [8.408, 4.13, 10.716], [2.437, 9.114, 13.233], [9.841, 3.925, 7.12], [5.221, 5.455, 13.378], [9.165, 1.226, 11.786], [1.14, 3.557, 11.624], [1.359, 10.039, 5.64], [8.41, 9.022, 7.587], [3.289, 8.158, 5.82], [5.456, 6.79, 6.616], [9.767, 5.021, 10.671], [3.045, 9.826, 7.833], [9.927, 9.384, 7.158], [4.482, 6.609, 10.209], [8.284, 3.799, 7.582], [2.564, 1.694, 10.474], [9.458, 1.291, 13.354], [10.483, 0.13, 6.285], [10.436, 7.624, 12.4], [7.74, 1.018, 6.168], [6.879, 6.454, 7.311], [4.402, 2.863, 6.327], [0.426, 1.409, 7.155], [0.09, 1.114, 11.014], [3.821, 6.833, 6.599], [3.861, 0.31, 5.557], [6.503, 3.086, 13.261], [8.54, 2.638, 11.329], [8.003, 7.577, 6.982], [0.567, 2.962, 7.546], [3.082, 6.84, 8.078], [1.087, 2.308, 10.561], [7.867, 2.301, 7.154], [8.279, 9.181, 9.179], [9.19, 0.723, 5.414], [6.716, 6.516, 8.93], [3.444, 5.372, 5.973], [4.472, 10.071, 8.606], [1.948, 3.514, 6.972], [6.046, 0.566, 14.053], [4.383, 10.463, 10.17], [2.856, 9.693, 6.202], [2.776, 7.178, 15.962], [7.229, 4.898, 11.531], [3.392, 5.805, 9.274], [6.63, 8.253, 10.92], [6.583, 4.672, 13.02], [8.104, 3.951, 9.174], [0.556, 2.949, 9.164], [3.469, 4.04, 6.922], [1.033, 8.782, 12.5], [7.447, 10.14, 6.949], [2.992, 10.304, 20.804], [5.409, 1.953, 13.574], [3.003, 10.363, 12.418], [0.823, 5.068, 11.112], [0.771, 6.249, 12.218], [3.98, 4.497, 8.427], [5.157, 0.792, 7.78], [2.017, 5.467, 10.066], [8.236, 10.412, 11.481], [3.646, 0.836, 11.316], [7.414, 4.981, 6.886], [8.111, 8.955, 10.754], [9.302, 7.988, 11.304], [7.779, 7.187, 20.183], [6.636, 7.588, 14.168], [7.832, 3.638, 20.234], [8.352, 2.269, 15.609], [8.114, 9.32, 19.412], [3.854, 4.315, 18.569], [4.215, 6.517, 19.641], [2.908, 2.764, 20.905], [5.007, 8.792, 15.71], [9.587, 2.877, 21.038], [2.596, 9.385, 24.64], [6.938, 5.383, 20.221], [2.594, 2.701, 23.115], [9.839, 5.272, 17.949], [6.094, 7.95, 23.12], [5.193, 9.638, 17.508], [4.344, 6.546, 22.634], [8.355, 3.837, 18.327], [9.596, 9.381, 24.645], [7.844, 9.068, 22.828], [2.594, 1.325, 24.587], [9.567, 7.589, 21.072], [5.789, 2.696, 17.271], [4.346, 0.035, 24.212], [4.346, 8.475, 20.25], [8.889, 9.327, 17.387], [2.595, 6.575, 24.59], [0.845, 9.068, 22.824], [0.848, 6.547, 22.633], [6.087, 7.907, 21.109], [0.844, 3.818, 22.822], [6.095, 2.702, 23.115], [7.846, 0.034, 24.213], [2.592, 4.133, 24.641], [7.843, 6.548, 22.634], [3.324, 8.419, 18.085], [4.344, 1.297, 22.631], [7.845, 5.285, 24.213], [0.847, 1.296, 22.629], [9.595, 2.7, 23.114], [8.857, 6.936, 18.496], [6.096, 4.129, 24.644], [5.925, -0.012, 20.969], [4.344, 5.285, 24.215], [7.846, 1.296, 22.63], [3.293, 6.263, 17.807], [0.846, 5.284, 24.212], [9.595, 6.572, 24.587], [0.892, 3.473, 20.242], [4.345, 3.819, 22.826], [0.357, 1.607, 15.553], [9.595, 7.95, 23.119], [1.99, 0.1, 17.338], [4.348, 9.071, 22.823], [9.595, 1.32, 24.583], [4.42, 5.338, 16.206], [2.596, 7.951, 23.117], [4.395, 1.298, 20.478], [0.846, 0.035, 24.211], [2.148, 5.099, 20.695], [4.128, 4.691, 20.491], [1.336, 6.247, 18.341], [6.094, 9.379, 24.649], [7.665, 1.607, 19.585], [9.596, 4.131, 24.642], [10.121, 5.133, 20.077], [4.666, 6.986, 14.574], [5.808, 8.349, 18.744], [0.87, 6.828, 20.386], [6.096, 1.319, 24.582], [7.846, 3.819, 22.825], [6.092, 6.57, 24.59], [2.074, 9.538, 14.78], [0.993, 10.36, 20.655], [1.941, 8.834, 16.52], [2.645, 2.612, 16.874], [1.032, 1.381, 19.577], [0.736, 8.944, 19.59], [8.392, 6.71, 14.907], [9.647, 7.529, 13.824], [4.479, 2.623, 14.782], [4.484, 0.564, 18.687], [5.77, 3.007, 20.856], [4.304, 3.382, 16.505], [7.734, 5.18, 14.069], [7.885, 8.0, 16.249], [9.649, -0.028, 21.261], [9.46, 5.679, 16.058], [7.822, 0.15, 20.689], [6.86, 9.515, 14.923], [3.491, 7.894, 13.303], [7.0, 10.418, 17.05], [9.65, 0.771, 17.713], [10.683, 8.517, 16.814], [2.543, 7.806, 21.06], [7.705, 1.98, 17.379], [0.936, 1.646, 17.332], [0.566, 3.466, 18.227]]}, "run_times": ["melt and quench of 2 cells with the learned potential PET-MAD, 64 runs (170 atoms): 2,147 to 6,907 s each on 4 vCPUs (AMD EPYC, Intel Xeon).", "r²SCAN relaxation, 126 runs (170 atoms): 148 to 974 s each on 16 vCPUs (AMD EPYC, Intel Xeon).", "HSE06 single point, 4 runs (170 atoms): 543 to 800 s each on 16 vCPUs (AMD EPYC, Intel Xeon)."]}